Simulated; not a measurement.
{"formula": "Rb2SrCdI6", "space_group": "R-3", "property": "orbital make-up of the electronic states", "method": {"name": "r²SCAN+rVV10, with Löwdin's projections of the states", "program": "our DFT code", "known_error": "In our tests on 61 crystals, our DFT code and VASP agreed within 0.05 eV on a centre and 1 point on a share nine times in ten, but another choice of orbitals often changes a share by 10 to 60% of itself, and typically moves a centre by 0.1 eV, or by 0.3 for an early metal's d and 0.7 for a metal's p."}, "notes": ["Our DFT code projects the states on free atoms' orbitals, made orthogonal by Löwdin's method, and our own script averages over energy, so counts and shares are approximate.", "A shell's centre is the mean energy of the middle 80% of its filled states, over all its element's atoms, and its marks are the means around their 10% and 90% points. Its count includes its share of the bonds, so a formally empty shell has one too.", "In our tests against measurement (in arXiv:1505.05245 and arXiv:2007.11150), r²SCAN put the d states of Zn and Cd 1.6 to 3.2 eV too high.", "Energies are from the valence-band top, and states are counted down to −17 eV. A shell may have gaps between its marks, so its centre is a mean and needn't be a level. Weight in a distant band can pull a mark far out, and the centre too.", "The shares of the highest filled and the lowest empty state are means over any states that are degenerate with them. Those within 0.3 eV can differ, since a flatter band nearby can outweigh that state.", "The empty d shell of Sr is projected on for the shares, and not for the counts.", "The d shell of Sr is wide enough to take in part of the neighbours' states, so its weight in the filled states can be too high.", "These states are calculated without spin–orbit coupling, which would split I 5p and Rb 4p.", "The remaining notes are on the crystal's structure and ground state.", "The gap of a halide in r²SCAN+rVV10 is typically 25 to 35% too narrow, by our tests.", "With spin–orbit coupling a gap in r²SCAN+rVV10 is usually too narrow, so it needn't be nearer the real one than the gap without."], "caution": "Some of these results are doubtful; see the notes after them.", "structure": {"cell": {"a": 8.677, "c": 20.217}, "sites": [["Rb", "6c", 0, 0, 0.2674], ["Sr", "3a", 0, 0, 0], ["Cd", "3b", 0, 0, 0.5], ["I", "18f", 0.0196, 0.4245, 0.2492]], "relaxed_in": "r²SCAN+rVV10", "starting_structure": "a calculated one from the Alexandria database"}, "values": {"filled_shells": {"Rb 4p": {"electrons_per_atom": 6.0, "centre_eV": -9.83, "lower_mark_eV": -9.9, "upper_mark_eV": -9.8}, "Cd 4d": {"electrons_per_atom": 10.0, "centre_eV": -7.65, "lower_mark_eV": -7.7, "upper_mark_eV": -7.6}, "I 5p": {"electrons_per_atom": 5.7, "centre_eV": -1.0, "lower_mark_eV": -2.3, "upper_mark_eV": -0.2}}, "shares_within_0.3_eV_of_the_valence_band_top_percent": {"I 5p": 98, "Sr 4d": 1, "the rest": 1}, "shares_within_0.3_eV_of_the_conduction_band_bottom_percent": {"I 5p": 23, "Sr 4d": 10, "the rest": 67}, "shares_of_the_highest_filled_state_percent": {"I 5p": 98, "Cd 4d": 1, "the rest": 1}, "shares_of_the_lowest_empty_state_percent": {"I 5p": 19, "Sr 4d": 1, "the rest": 80}}, "ground_state": {"method": "r²SCAN+rVV10", "program": "our DFT code", "energy_above_hull_meV_per_atom": 53, "magnetic_order": "none"}, "notes_on_the_results": {"notes": ["The highest energy at which Rb 4p holds most of the states is −9.76 eV, and the next band begins 2.05 eV above that.", "The rest of the states lies in shells that aren't named, such as most elements' outer s, or in no orbital, as between the atoms. At the conduction-band bottom it is so large that the named shells are a poor description. Most metals' empty p shells aren't projected on, so their neighbours' counts and shares take in part of that weight.", "The remaining notes are on the crystal's structure and ground state.", "The crystal's relaxation moved far from the starting structure.", "The crystal's relaxation began in space group R3 with 10 atoms in the primitive cell, and ended within 0.03 Å of the higher symmetry of space group R-3."]}, "run_times": {"this_property": ["Our DFT code, r²SCAN+rVV10 single point with density of states, 2 runs (10 atoms, 4×4×4 k-mesh, 8×8×8 k-mesh for the density of states): 55 s to 2.3 min each on 16 vCPUs (Intel Xeon).", "Of these, the runs added for the analysis of the shells (methods run: r²SCAN+rVV10) used 15 vCPU-minutes.", "Of these, the runs added for the analysis of the band edges (methods run: r²SCAN+rVV10) used 37 vCPU-minutes.", "A calculation may also rest on runs that weren't added for it."]}}